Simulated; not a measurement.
{"formula": "W2MoAl4Ge2", "space_group": "C2", "property": "optical response and colour of a metal", "method": {"name": "r²SCAN", "program": "dft", "known_error": "In our tests on 21 metals, its reflectance near 633 nm missed the measured one by 4 percentage points in the median, but by 19 to 28 in copper, TiN and AuAl₂, and in an earlier test by 38 in VN."}, "notes": ["The spectrum is that of independent particles, without local fields or spin–orbit coupling. The free electrons' damping isn't calculated, but taken as 0.1 eV. The transitions between bands are smeared by 0.1 eV, and their lifetimes, which would smooth peaks and dips, are left out.", "A reflectance is a flat surface's at normal incidence, and the colour is that of its mirror reflection in daylight. They and ε are means over polarisations. The film is free-standing and has that mean ε, and the sunlight is AM1.5G. The sphere is far smaller than the wavelength, and a value for a range is a mean over photon energy. The dip is the lowest clear local minimum from 390 to 750 nm, and its place is only rough.", "The lowest plasmon is taken as the first energy at which ε₁ rises through zero with an ε₂ under 2, or under 5 if that zero is sharp. The strongest peak of energy loss can lie far higher. Over 8 eV ε₁ often grazes zero, so the plasmon can be many eV wide, and another zero could have counted. Its energy hasn't been tested against measurement."], "values": {"unscreened_plasma_energy_of_free_electrons_eV": 2.7, "least_unscreened_plasma_energy_over_polarisations_eV": 2.15, "polarisation_of_plasmon_and_onset": "in the direction in which the crystal conducts best", "lowest_plasmon_eV": 20.07, "interband_onset_eV": null, "reflectance_percent": {"450 nm": 44, "550 nm": 44, "633 nm": 45, "650 nm": 46}, "permittivity_at_633_nm": {"ε1": 11, "ε2": 17}, "dip_in_reflectance": {"wavelength_nm": 490, "reflectance_percent": 41}, "interband_ε2": {"0.5 eV": 21, "0.75 eV": 18, "1 eV": 22, "1.25 eV": 20, "1.5 eV": 16, "2 eV": 16, "3 eV": 14, "5 eV": 19}, "colour_CIELAB": {"L*": 72, "a*": 2, "b*": 0, "C*": 2}, "sunlight_absorbed_by_an_opaque_piece_percent": 54, "daylight_through_a_10_nm_film_percent": 28, "width_of_hyperbolic_range_eV": 0.0, "absorption_of_a_small_sphere_in_water_um2_per_um3": {"400 to 700 nm": 8.9, "700 to 1350 nm": 4.4}, "mean_interband_ε2_from_800_to_2500_nm": 19}, "structure": {"cell": {"a": 4.819, "b": 8.37, "c": 6.701, "beta": 90.81}, "sites": [["W", "4c", 0.2248, 0, 0.6544], ["Mo", "2a", 0, 0.2337, 0], ["Al", "2a", 0, 0.5654, 0], ["Al", "2a", 0, 0.9014, 0], ["Al", "4c", 0.2345, 0.3288, 0.6713], ["Ge", "4c", 0.2293, 0.6693, 0.6721]], "relaxed_in": "r²SCAN", "starting_structure": "a calculated one, made by putting other elements into a structure from the Materials Project or the Crystallography Open Database and relaxing it with the learned potential PET-OMat"}, "ground_state": {"method": "r²SCAN", "program": "dft", "energy_above_hull_meV_per_atom": 55, "magnetic_order": "none"}, "notes_on_the_results": {"notes": ["The free electrons' plasma energy is 2.70 eV (3.3 along c, 2.6 along a and 2.2 along b). The plasmon is given for light polarised in the direction in which the crystal conducts best. That polarisation's ε₁ first rises through zero at 0.69 eV, but with an ε₂ of 19 that is too damped to count as a plasmon. The lowest zero that is sharp, or has little loss, is the plasmon at 20.07 eV.", "Up to 8 eV, the mean ε₂ of the transitions between bands has local peaks of 22 at 1.1 eV and 20 at 5.5 eV. For light polarised in the direction in which the crystal conducts best, the ε₂ of the transitions between bands is already over 1 at 0.3 eV, the lowest energy that is looked at, so no onset is given. A clear window, in which it stays under 1 just above the plasmon, is looked for only where the plasmon lies under 5 eV.", "At 633 nm, depending on the polarisation, the reflectance runs from 44 to 48%, a contrast of 4 points.", "The absorption of a small sphere of it in water has no strong, clear peak between 0.5 and 5 eV, but rises to 24 μm² per μm³ by 5 eV. The sphere's plasmon needs ε₁ near −3.5 and a small ε₂.", "From 0.3 eV, the lowest energy that is looked at, to 0.69 eV, ε₁ is negative for one polarisation and positive for another, and that is the widest of several such stretches. But to count as hyperbolic it has to be larger in size than ε₂ in both, and no such range is 0.05 eV wide. Within that stretch it comes nearest at 0.54 eV, where ε is −16 + 23i at 14° from c and 17 + 23i along b."]}, "run_times": {"this_property": ["r²SCAN single point with independent-particle optics (9 atoms, 486 k-points, 99 bands, k·p interpolation between the k-points): 2.2 min on 4 vCPUs (AMD EPYC)."]}}